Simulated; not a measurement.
{"formula": "Cd2SnSiAs4", "space_group": "I-4", "property": "point defect", "of": {"defect": "Li on Cd's site", "site": ["Cd", "2c", 0, 0.5, 0.25]}, "method": {"name": "r²SCAN+rVV10 supercell at one k-point, searched from several starting structures in PBEsol, corrected for its size, and set against HSE06's band edges", "program": "VASP 6.6.1, with our DFT code for the band edges and the permittivity, and pydefect 0.10.1 for the correction", "known_error": "Twenty-four acceptors' levels were 0.26 eV from measured ones on average, and mostly too deep; formation energies were 0.5 eV off for Schottky and Frenkel pairs, nearly all in halides, and a like calculation of neutral oxygen vacancies was 0.8 eV off."}, "notes": ["Charges from +1 to −1 were calculated, in a supercell of 48 atoms whose images lie 11.1 Å apart. There, at one mean-value k-point, away from Γ, VASP relaxed seven defect structures with PBEsol, and then, with r²SCAN+rVV10, the best at each charge that the defect held. A relaxation stops, often at its first step in the second functional, once it is predicted to gain under 4 meV more in the first or 8 meV in the second, and that gain is counted. One that runs out of steps may have up to 50 meV left. The size correction (after Kumagai and Oba) uses a static permittivity of 15.1 to 15.3 by axis. Of two sites it is on the one that is lowest at a charge of −1, by 0.08 eV in PBEsol. Its other charges were started only there, and on another site its levels may differ.", "Only the nearest neighbours are listed, so longer bonds may be left out."], "caution": "The crystal's structure or ground state is in some doubt; see the notes after the results.", "values": {"host_band_gap_eV": 0.91, "stable_charges": [0, -1], "transition_levels": [{"charges": "0/-1", "above_valence_band_eV": 0.02, "below_conduction_band_eV": 0.9, "kind": "shallow acceptor"}], "formation_energy_with_fermi_level_at_valence_band_top_eV": {"0": 0.76, "-1": 0.78}, "formation_energy_with_fermi_level_in_mid_gap_eV": 0.32, "growth_for_these_energies": {"favours_the_defect": "most", "chemical_potentials_from_elements_at_0_K_eV": {"Li": -1.19, "Cd": -0.43}, "in_equilibrium_with": ["solid CdSnAs₂ from the Materials Project", "solid SiAs (structure by analogy)", "solid LiCdAs from the Materials Project", "solid Li₃Si₃As₇ (structure by analogy)"]}}, "structure": {"cell": {"a": 6, "c": 11.447}, "sites": [["Cd", "2a", 0, 0, 0], ["Cd", "2c", 0, 0.5, 0.25], ["Sn", "2b", 0, 0, 0.5], ["Si", "2d", 0, 0.5, 0.75], ["As", "8g", 0.2279, 0.2697, 0.6333]], "relaxed_in": "r²SCAN+rVV10", "starting_structure": "a calculated one, made by putting other elements into a structure from the Materials Project or the Crystallography Open Database and relaxing it with the learned potential PET-OMat"}, "ground_state": {"method": "r²SCAN+rVV10", "program": "our DFT code", "energy_above_hull_meV_per_atom": 2, "magnetic_order": "none"}, "notes_on_the_results": {"notes": ["Aligned by the mean electrostatic potential, HSE06's valence-band top lies 0.16 eV below r²SCAN+rVV10's, and its conduction-band bottom 0.18 eV above r²SCAN+rVV10's, whose gap is 0.57 eV with the supercell's settings. These values leave out spin–orbit coupling, which narrows the ground state's gap by 0.07 eV. Unless it is said below, a deep level stays put while those edges move, so its depth changes by that edge's shift.", "The level (0/−1) is shallow: no deeper state of its hole was found by a search that began in PBEsol, and a hydrogen-like model with a calculated band mass of 0.28 free-electron masses binds it by roughly 0.017 eV.", "At a charge of −1, it has 4 As at 2.54 Å, where Cd had 4 As at 2.66 Å.", "These energies put the crystal 2 meV per atom above its competing phases of other formulas, which is within the functional's error, so it is taken as level with them, which narrows the chemical potentials' range or fixes them.", "With the Fermi level less than 0.14 eV below the conduction-band bottom its energy is below zero, so it would form until it had pushed the Fermi level back.", "The remaining notes are on the crystal's structure and ground state.", "At its size, the gap in r²SCAN+rVV10 is typically 20 to 40% too narrow, by our tests, and can be under half the real one."]}, "run_times": {"this_property": ["Our DFT code, r²SCAN single point, 2 runs (8 atoms): 10 s (4×4×4 k-mesh) and 17 s (200 k-points) on 4 vCPUs (AMD EPYC).", "Our DFT code, r²SCAN single point with band energies, 3 runs (8 atoms, 5×5×5 k-mesh): from 9 s (bands at 4 k-points) to 34 s (bands at 97 k-points) on 4 vCPUs (AMD EPYC), summing to 54 s.", "Our DFT code, HSE06 single point with band energies (8 atoms, 75 k-points, bands at 3 k-points): 76 s on 16 vCPUs (AMD EPYC).", "Our DFT code, r²SCAN DFPT Γ-point phonons, permittivity and Born charges with their ground state (8 atoms, 200 k-points, further k-points of its own for the field's response): 2.5 min on 16 vCPUs (AMD EPYC).", "pydefect, finite-size charge corrections, 6 runs: 2 to 3 s each on 4 vCPUs (AMD EPYC), summing to 13 s.", "Its runs, timed or not, include those on the perfect crystal, and any on an element, but not those behind its hull of competing phases."]}}